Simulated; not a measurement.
{"formula": "Ca5ScAg6", "space_group": "Cmmm", "property": "optical response and colour of a metal", "method": {"name": "r²SCAN", "program": "dft", "known_error": "In our tests on 21 metals, its reflectance near 633 nm missed the measured one by 4 percentage points in the median, but by 19 to 28 in copper, TiN and AuAl₂, and in an earlier test by 38 in VN."}, "notes": ["The spectrum is that of independent particles, without local fields or spin–orbit coupling. The free electrons' damping isn't calculated, but taken as 0.1 eV. The transitions between bands are smeared by 0.1 eV, and their lifetimes, which would smooth peaks and dips, are left out.", "A reflectance is a flat surface's at normal incidence, and the colour is that of its mirror reflection in daylight. They and ε are means over polarisations. The film is free-standing and has that mean ε, and the sunlight is AM1.5G. The sphere is far smaller than the wavelength, and a value for a range is a mean over photon energy. The dip is the lowest clear local minimum from 390 to 750 nm, and its place is only rough.", "r²SCAN puts the filled d bands of Ag too high, so any transitions from them begin too low, in a true metal by some tenths of an eV.", "The lowest plasmon is taken as the first energy at which ε₁ rises through zero with an ε₂ under 2, or under 5 if that zero is sharp. The strongest peak of energy loss can lie far higher. Over 8 eV ε₁ often grazes zero, so the plasmon can be many eV wide, and another zero could have counted. Its energy hasn't been tested against measurement."], "structure": {"cell": {"a": 5.124, "b": 15.569, "c": 7.228}, "sites": [["Ca", "2a", 0, 0, 0], ["Ca", "4i", 0, 0.3327, 0], ["Ca", "4j", 0, 0.3316, 0.5], ["Sc", "2d", 0, 0, 0.5], ["Ag", "4l", 0, 0.5, 0.2802], ["Ag", "8n", 0, 0.155, 0.2632]], "relaxed_in": "r²SCAN", "starting_structure": "a calculated one from the Alexandria database"}, "values": {"unscreened_plasma_energy_of_free_electrons_eV": 4.87, "least_unscreened_plasma_energy_over_polarisations_eV": 4.35, "polarisation_of_plasmon_and_onset": "along c", "lowest_plasmon_eV": 10.42, "interband_onset_eV": null, "reflectance_percent": {"450 nm": 54, "550 nm": 62, "633 nm": 65, "650 nm": 63}, "permittivity_at_633_nm": {"ε1": -8.4, "ε2": 9.8}, "dip_in_reflectance": {"wavelength_nm": 720, "reflectance_percent": 57}, "interband_ε2": {"0.5 eV": 70, "0.75 eV": 22, "1 eV": 8.7, "1.25 eV": 6.0, "1.5 eV": 6.5, "2 eV": 8.6, "3 eV": 3.4, "5 eV": 3.2}, "plasmonic_quality_−ε1/ε2_at_633_nm": 0.86, "colour_CIELAB": {"L*": 83, "a*": 0, "b*": 8, "C*": 8}, "sunlight_absorbed_by_an_opaque_piece_percent": 31, "daylight_through_a_10_nm_film_percent": 48, "width_of_hyperbolic_range_eV": 0.0, "absorption_of_a_small_sphere_in_water_um2_per_um3": {"400 to 700 nm": 46, "700 to 1350 nm": 8.0}, "mean_interband_ε2_from_800_to_2500_nm": 17}, "ground_state": {"method": "r²SCAN", "program": "dft", "energy_above_hull_meV_per_atom": 40, "magnetic_order": "none"}, "notes_on_the_results": {"notes": ["The free electrons' plasma energy is 4.87 eV (4.9 along a, 4.3 along b and 5.3 along c). The plasmon is given for light polarised along c, where the crystal conducts best. That polarisation's ε₁ first rises through zero at 3.69 eV, but with an ε₂ of 3.6 that is too damped to count as a plasmon. With such a loss a zero counts only if its width is under a fifth of its energy, and this one's width is 2.44 eV. The lowest zero that is sharp, or has little loss, is the plasmon at 10.42 eV.", "Up to 8 eV, the mean ε₂ of the transitions between bands has local peaks of 11 at 1.8 eV, 5.2 at 4.5 eV and 4.1 at 6.2 eV. For light polarised along c, the ε₂ of the transitions between bands is already over 1 at 0.3 eV, the lowest energy that is looked at, so no onset is given. A clear window, in which it stays under 1 just above the plasmon, is looked for only where the plasmon lies under 5 eV.", "At 633 nm, depending on the polarisation, it reflects 62% along a, 66% along b and 66% along c, a contrast of 4 points.", "Between 0.5 and 5 eV, a small sphere of it in water absorbs with its most prominent peak at 2.91 eV, where its cross-section for each volume is 81 μm² per μm³ and ε is −2.8 + 3.3i for the polarisation that absorbs most. The sphere's plasmon needs ε₁ near −3.5 and a small ε₂.", "From 3.70 eV to 3.90 eV, ε₁ is negative for one polarisation and positive for another, and that is the widest of several such stretches. But to count as hyperbolic it has to be larger in size than ε₂ in both, and no such range is 0.05 eV wide. Within that stretch it comes nearest at 3.80 eV, where ε is 0.08 + 3.7i along a, −0.18 + 4.1i along b and 0.28 + 3.7i along c."]}, "run_times": {"this_property": ["r²SCAN single point with independent-particle optics (12 atoms, 192 k-points, 96-point k-mesh for the optics, 201 bands, k·p interpolation between the k-points): 2.6 min on 4 vCPUs (AMD EPYC)."]}}